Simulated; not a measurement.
{"formula": "La8SbAs3Te4", "space_group": "R-3m", "property": "Bader charges", "method": {"name": "r²SCAN+rVV10, with Bader's analysis of the density", "program": "our DFT code", "known_error": "In our tests on over 100 crystals, our DFT code's and VASP's mean charges of an element differed by 0.01 e in the median, and by about 0.3 e at most, in perchlorates, where our DFT code's match a calculation with all the electrons."}, "notes": ["A Bader charge is not an oxidation state: in a salt it's usually smaller, and in an alloy it also counts how the atoms share the space.", "Our own script averages the atoms' charges, and gives any maximum of the density on a bond between two like atoms of a non-metal or metalloid to those atoms.", "Electrons between the atoms, as in an electride, count as an atom's unless the density has a maximum there.", "The values leave out spin–orbit coupling."], "structure": {"cell": {"a": 8.946, "c": 22.324}, "sites": [["La", "6c", 0, 0, 0.259], ["La", "18h", 0.162, 0.838, 0.5903], ["Sb", "3a", 0, 0, 0], ["As", "9e", 0.5, 0, 0], ["Te", "3b", 0, 0, 0.5], ["Te", "9d", 0.5, 0, 0.5]], "relaxed_in": "r²SCAN+rVV10", "starting_structure": "a calculated one from the Alexandria database"}, "values": {"mean_charges_e": {"La": 1.58, "Sb": -1.7, "As": -1.82, "Te": -1.37}, "mean_basin_volumes_Å3": {"La": 24.1, "Sb": 42.1, "As": 36.4, "Te": 43.0}}, "ground_state": {"method": "r²SCAN+rVV10", "program": "our DFT code", "energy_above_hull_meV_per_atom": 9, "magnetic_order": "none"}, "run_times": {"this_property": ["Our DFT code, r²SCAN+rVV10 single point with Bader charges (16 atoms, 432 k-points): 27 s on 16 vCPUs (AMD EPYC)."]}}